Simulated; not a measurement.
{"material": "amorphous SiO₂/largely crystalline HfO₂ with an oxide layer of 75% Zr and 25% P", "family": "dipole layers between amorphous silica and largely crystalline hafnia", "design": {"dopant": "P", "codopant": "Zr", "share": 75}, "added_cations_1e14_per_cm2": {"P": 1.81, "Zr": 5.44}, "method": "Learned potentials made this structure. NEP89 quenched the two films, and PET-MAD relaxed them, and then, with every mass set to 25 u, melted the middle of the stack at 5000 K, held it at 3200 K for 4.5 ps, cooled it to 1400 K in 9 ps and then to 100 K, and relaxed it. r²SCAN at 500 eV (PAW, Γ point, dipole correction) then relaxed it for up to 12 steps, towards 0.12 eV/Å. Atoms tagged 0 stayed where the potentials put them, and those tagged 2 moved as one body. The undoped stacks' and crystalline oxides' values were calculated beforehand in the DFT code, with the same PAW files. A threshold shift is the vacuum step of a blank, which is the same stack with a layer of HfO₂, less this stack's. In trials with P alone, no chain of bonds joined the silica to the hafnia in 3 of 16 cells. The shift of such a cell is that of two separate faces with the oxide between them, and not of a bonded gate stack.", "check_against_measurements": "This method missed its check: for six elements, differences between mean shifts were 0.32 V off, where 0.25 was allowed and predicting no change gives 0.44. That supports a large change's direction, and not its size. The other quantities are unchecked. No measured shift was compared for P. No measured shift was compared for Zr.", "limits": "There is no silicon channel, gate metal or fixed charge, and the layer was put at the interface by hand. The potentials have no explicit long-range electrostatics. PET-MAD's energies favour large dipoles more than r²SCAN's do, so it probably exaggerates differences between layers. The slab's free faces can set its gap. The melt's height is fixed by an assumed volume for each oxide, which the added thickness mostly repeats.", "note": "This is one small glass. Its step scatters from glass to glass by 0.6 to 1.2 V, depending on the layer, so only the mean of many is a prediction. A state's shares are as the DFT code divides it among the atoms, and another division would give other shares.", "zero_of_the_shifts": "The blank only adds HfO₂ to HfO₂, which should shift nothing, yet its vacuum step lies 0.26 ± 0.05 V from that of the stack with no layer, for an unknown cause. So the zero of these shifts is unsure by about that much, and those from the blank were mostly more negative than the measured ones. This layer's mean shift is negative from the blank and positive from the stack with no layer, so the calculation doesn't show which way it moves a threshold.", "threshold_shift_of_all_cells_V": {"mean": -0.114, "standard_error": 0.075, "cells": 125, "mean_from_the_stack_with_no_layer": 0.138}, "r2SCAN": {"vacuum_step_hafnia_less_silica_eV": -1.556, "slab_gap_eV": 4.279, "highest_filled_state_shares": {"O": 0.95, "Si": 0.0, "Hf": 0.02, "Zr": 0.03, "P": 0.0}, "lowest_empty_state_shares": {"O": 0.41, "Si": 0.0, "Hf": 0.59, "Zr": 0.0, "P": 0.0}, "threshold_shift_V": -0.037, "largest_force_left_eV_per_angstrom": 0.075, "dopants": {"P": {"effective_coordination_number": 3.98, "oxygen_bond_angstrom": 1.534, "share_of_its_oxygens_on_Si": 0.25, "share_of_its_oxygens_on_Hf": 0.25}, "Zr": {"effective_coordination_number": 4.84, "oxygen_bond_angstrom": 2.05, "share_of_its_oxygens_on_Si": 0.09, "share_of_its_oxygens_on_Hf": 0.57}}, "Si_O_Si_bridges": 46, "oxygens_on_one_Si": 4, "O_O_bonds": 0}, "structure_from_the_learned_potentials": {"cell_angstrom": [10.5, 10.5, 30.0], "elements": "O O O Si O O Si O O Si Si Si O O Si Si O Si O Si O Si Si Si O O Si O Si O O O Si Si O O Si O O Si O O Si O O O O O O O O O O Si O Si Si O O Si O O O O O O O O Si O O O O O O O Hf Hf Hf Hf Hf Hf O Hf O Hf O O O O Hf O Hf O O O Hf O O Hf O O O O O O Hf Hf O O O O Hf Hf O O O O O O O O O O Hf O O O O O Hf Hf Hf Hf O Hf O Hf O O O O O Hf O O O Zr Zr O O O Zr O Zr O Zr O O O O O O O O Zr P O P", "tags": "1001000010000011101111011111001000101000010000101111001100011000011101012112222121111112122211222211221111112121212121112122212122112222121212211111111111111111111111111", "positions_angstrom": [[4.73, 1.61, 18.766], [1.394, 6.51, 7.714], [8.62, 4.161, 5.456], [0.696, 6.505, 11.291], [8.257, 10.079, 8.996], [5.277, 7.773, 5.928], [3.845, 8.242, 6.496], [9.301, 0.424, 6.895], [4.751, 8.292, 10.449], [4.896, 7.31, 9.207], [1.675, 0.043, 9.082], [8.517, 4.153, 8.584], [9.757, 8.275, 7.628], [2.667, 0.768, 8.045], [7.91, 10.246, 10.596], [7.146, 2.464, 11.334], [5.797, 2.208, 12.252], [6.628, 7.547, 6.782], [4.521, 5.891, 9.931], [2.681, 0.286, 12.113], [4.089, 2.078, 10.211], [7.76, 8.018, 12.705], [4.367, 3.67, 6.499], [5.344, 9.293, 11.546], [1.609, 10.128, 13.128], [10.152, 5.354, 11.787], [8.551, 5.175, 11.481], [0.778, 7.71, 12.365], [2.022, 5.938, 6.331], [6.277, 7.185, 8.349], [8.472, 9.06, 11.593], [3.202, 4.806, 6.365], [3.911, 0.792, 7.034], [8.727, 9.536, 7.546], [6.529, 2.706, 9.824], [3.847, 7.892, 8.1], [1.486, 8.566, 13.536], [3.892, 2.138, 6.076], [4.679, 3.568, 8.088], [0.535, 7.675, 8.434], [0.061, 2.708, 6.625], [7.913, 3.755, 11.983], [7.195, 4.681, 6.127], [7.486, 8.92, 6.714], [1.434, 8.998, 8.678], [0.747, 5.16, 5.614], [8.245, 7.945, 14.246], [3.81, 9.864, 6.253], [0.14, 7.083, 9.89], [8.218, 1.232, 11.227], [6.207, 8.544, 12.686], [3.044, 1.811, 12.545], [7.202, 4.192, 7.665], [10.064, 4.243, 6.276], [7.826, 6.503, 12.063], [3.767, 5.599, 11.338], [5.148, 2.332, 9.017], [7.341, 6.294, 6.065], [0.371, 0.977, 8.881], [4.264, 2.538, 11.761], [2.091, 0.119, 10.626], [2.702, 7.331, 5.742], [9.688, 4.899, 7.727], [8.979, 2.593, 8.701], [5.714, 4.137, 5.649], [2.198, 5.91, 11.16], [4.004, 4.111, 11.838], [8.332, 5.056, 9.887], [9.943, 1.676, 7.749], [4.451, 6.449, 12.593], [5.21, 1.019, 8.03], [6.289, 10.253, 10.668], [9.941, 0.9, 24.544], [3.13, 8.549, 16.587], [6.549, 2.008, 20.364], [1.192, 3.293, 22.528], [2.944, 4.71, 23.009], [1.192, 2.047, 24.116], [8.197, 7.292, 24.119], [9.977, 5.693, 18.425], [6.444, 4.711, 23.008], [8.11, 3.39, 20.391], [1.744, 6.212, 17.227], [8.176, 8.562, 20.46], [4.231, 4.135, 18.57], [2.882, 0.436, 19.048], [2.854, 1.018, 17.147], [8.203, 8.541, 22.536], [8.141, 4.557, 18.693], [1.193, 5.82, 22.728], [9.944, 9.956, 23.022], [1.195, 8.542, 22.535], [0.941, 2.899, 20.341], [9.905, 4.374, 20.905], [9.948, 8.588, 24.498], [2.943, 8.59, 24.492], [8.193, 2.045, 24.114], [2.941, 3.343, 24.484], [8.602, 6.88, 19.482], [6.726, 6.068, 18.974], [9.942, 3.341, 24.489], [4.692, 0.572, 22.725], [6.394, 9.79, 16.798], [10.032, 9.712, 17.008], [6.424, 7.308, 20.524], [0.808, 6.69, 19.584], [4.653, 8.27, 20.422], [2.767, 5.611, 19.168], [4.695, 5.824, 22.721], [1.156, 4.223, 18.889], [6.441, 3.341, 24.48], [2.894, 1.993, 20.454], [2.941, 9.958, 23.018], [6.407, 0.405, 19.064], [2.948, 6.147, 24.537], [6.312, 4.577, 20.702], [8.195, 0.568, 22.729], [9.477, 2.001, 19.988], [0.997, 1.211, 19.084], [2.988, 9.702, 20.889], [2.943, 0.902, 24.54], [8.302, 3.109, 15.346], [1.191, 0.57, 22.731], [4.69, 3.298, 22.525], [6.442, 9.959, 23.017], [10.022, 9.329, 20.891], [6.445, 6.148, 24.536], [4.72, 9.53, 18.821], [8.199, 3.293, 22.527], [8.196, 5.821, 22.725], [9.695, 0.789, 18.236], [4.644, 3.109, 20.322], [4.691, 2.048, 24.11], [4.696, 7.294, 24.115], [9.944, 6.146, 24.541], [9.944, 4.708, 23.013], [3.029, 4.507, 20.863], [1.195, 7.293, 24.12], [6.912, 7.225, 17.288], [6.446, 8.59, 24.489], [3.023, 7.129, 20.579], [4.694, 8.546, 22.533], [6.44, 0.901, 24.538], [1.324, 8.373, 20.479], [8.248, 10.432, 15.139], [0.794, 8.23, 14.923], [4.652, 6.841, 18.639], [4.998, 8.246, 16.988], [8.324, 8.664, 16.152], [9.772, 7.195, 17.066], [7.683, 1.542, 17.828], [8.226, 9.884, 18.97], [1.13, 8.297, 16.921], [10.015, 4.576, 16.613], [7.233, 1.374, 15.876], [2.756, 5.854, 14.277], [1.473, 5.002, 15.59], [5.392, 2.055, 15.692], [4.889, 7.087, 15.042], [0.257, 3.502, 14.668], [1.662, 9.229, 18.714], [3.095, 8.188, 13.654], [4.133, 10.087, 12.199], [6.419, 9.787, 20.851], [10.102, 2.067, 16.696], [4.014, 2.541, 16.974], [9.75, 3.258, 15.797], [2.737, 3.774, 16.118], [3.854, 6.884, 13.97]]}, "structure_after_r2SCAN": {"cell_angstrom": [10.5, 10.5, 30.0], "elements": "O O O Si O O Si O O Si Si Si O O Si Si O Si O Si O Si Si Si O O Si O Si O O O Si Si O O Si O O Si O O Si O O O O O O O O O O Si O Si Si O O Si O O O O O O O O Si O O O O O O O Hf Hf Hf Hf Hf Hf O Hf O Hf O O O O Hf O Hf O O O Hf O O Hf O O O O O O Hf Hf O O O O Hf Hf O O O O O O O O O O Hf O O O O O Hf Hf Hf Hf O Hf O Hf O O O O O Hf O O O Zr Zr O O O Zr O Zr O Zr O O O O O O O O Zr P O P", "tags": "1001000010000011101111011111001000101000010000101111001100011000011101012112222121111112122211222211221111112121212121112122212122112222121212211111111111111111111111111", "positions_angstrom": [[4.237, 1.453, 18.427], [1.394, 6.51, 7.714], [8.62, 4.161, 5.456], [0.617, 6.506, 11.242], [8.257, 10.079, 8.996], [5.277, 7.773, 5.928], [3.845, 8.242, 6.496], [9.301, 0.424, 6.895], [4.716, 8.304, 10.428], [4.896, 7.31, 9.207], [1.675, 0.043, 9.082], [8.517, 4.153, 8.584], [9.757, 8.275, 7.628], [2.667, 0.768, 8.045], [7.858, 10.223, 10.585], [7.122, 2.44, 11.338], [5.766, 2.2, 12.251], [6.628, 7.547, 6.782], [4.447, 5.895, 9.884], [2.635, 0.324, 12.111], [4.081, 2.085, 10.202], [7.621, 7.94, 12.613], [4.367, 3.67, 6.499], [5.272, 9.31, 11.533], [1.504, 10.211, 13.087], [10.028, 5.459, 11.872], [8.46, 5.175, 11.469], [0.806, 7.786, 12.196], [2.022, 5.938, 6.331], [6.277, 7.185, 8.349], [8.377, 8.998, 11.556], [3.202, 4.806, 6.365], [3.911, 0.792, 7.034], [8.727, 9.536, 7.546], [6.528, 2.696, 9.824], [3.847, 7.892, 8.1], [1.318, 8.649, 13.46], [3.892, 2.138, 6.076], [4.679, 3.568, 8.088], [0.535, 7.675, 8.434], [0.061, 2.708, 6.625], [7.886, 3.736, 11.97], [7.195, 4.681, 6.127], [7.486, 8.92, 6.714], [1.434, 8.998, 8.678], [0.747, 5.16, 5.614], [8.12, 7.683, 14.116], [3.81, 9.864, 6.253], [0.051, 7.052, 9.84], [8.178, 1.194, 11.245], [6.106, 8.543, 12.678], [3.01, 1.846, 12.527], [7.202, 4.192, 7.665], [10.064, 4.243, 6.276], [7.592, 6.462, 11.904], [3.631, 5.573, 11.244], [5.148, 2.332, 9.017], [7.341, 6.294, 6.065], [0.371, 0.977, 8.881], [4.242, 2.554, 11.748], [2.101, 0.127, 10.613], [2.702, 7.331, 5.742], [9.688, 4.899, 7.727], [8.979, 2.593, 8.701], [5.714, 4.137, 5.649], [2.045, 5.766, 11.029], [4.003, 4.132, 11.805], [8.34, 5.044, 9.877], [9.943, 1.676, 7.749], [4.159, 6.53, 12.479], [5.21, 1.019, 8.03], [6.234, 10.261, 10.658], [9.435, 0.738, 24.191], [2.675, 8.258, 16.417], [6.044, 1.855, 20.02], [0.686, 3.131, 22.175], [2.438, 4.548, 22.657], [0.686, 1.885, 23.763], [7.692, 7.13, 23.766], [9.491, 5.438, 18.094], [5.938, 4.549, 22.656], [7.612, 3.196, 20.04], [1.329, 5.916, 16.831], [7.681, 8.38, 20.112], [3.713, 3.962, 18.203], [2.4, 0.29, 18.713], [2.357, 0.856, 16.81], [7.697, 8.379, 22.184], [7.632, 4.367, 18.341], [0.687, 5.658, 22.376], [9.438, 9.794, 22.669], [0.689, 8.38, 22.183], [0.461, 2.733, 20.019], [9.401, 4.231, 20.535], [9.442, 8.426, 24.146], [2.437, 8.428, 24.139], [7.687, 1.883, 23.761], [2.435, 3.181, 24.132], [8.141, 6.682, 19.171], [6.251, 5.894, 18.688], [9.436, 3.179, 24.137], [4.186, 0.41, 22.373], [5.821, 9.759, 16.583], [9.581, 9.434, 16.85], [5.946, 7.143, 20.223], [0.349, 6.618, 19.058], [4.154, 8.082, 20.108], [2.295, 5.45, 18.787], [4.189, 5.662, 22.368], [0.665, 4.052, 18.568], [5.935, 3.18, 24.127], [2.413, 1.834, 20.138], [2.435, 9.796, 22.666], [5.903, 0.232, 18.712], [2.442, 5.986, 24.185], [5.823, 4.422, 20.36], [7.689, 0.406, 22.377], [8.987, 1.81, 19.697], [0.514, 1.055, 18.791], [2.484, 9.532, 20.563], [2.437, 0.74, 24.188], [7.886, 2.795, 15.03], [0.685, 0.408, 22.378], [4.184, 3.136, 22.173], [5.937, 9.797, 22.665], [9.523, 9.171, 20.526], [5.939, 5.986, 24.184], [4.21, 9.363, 18.542], [7.693, 3.131, 22.175], [7.69, 5.659, 22.373], [9.22, 0.588, 17.949], [4.143, 2.947, 19.966], [4.186, 1.886, 23.757], [4.19, 7.132, 23.763], [9.438, 5.984, 24.189], [9.439, 4.546, 22.661], [2.529, 4.35, 20.502], [0.689, 7.131, 23.768], [6.477, 7.136, 17.049], [5.94, 8.428, 24.137], [2.505, 6.958, 20.224], [4.188, 8.384, 22.181], [5.935, 0.739, 24.186], [0.835, 8.218, 20.13], [7.783, 10.15, 14.926], [0.452, 8.307, 14.734], [4.21, 6.646, 18.356], [4.556, 8.112, 16.742], [7.94, 8.42, 15.978], [9.334, 6.896, 16.698], [7.244, 1.383, 17.524], [7.701, 9.672, 18.608], [0.685, 8.033, 16.71], [9.586, 4.29, 16.291], [6.733, 1.115, 15.584], [2.329, 5.864, 14.009], [1.011, 4.788, 15.169], [4.92, 1.869, 15.367], [4.543, 6.843, 14.948], [-0.181, 3.219, 14.335], [1.208, 9.105, 18.403], [2.904, 8.238, 13.708], [4.071, 10.09, 12.221], [5.926, 9.623, 20.509], [9.704, 1.792, 16.386], [3.52, 2.374, 16.602], [9.33, 2.969, 15.476], [2.343, 3.593, 15.598], [3.506, 6.829, 13.858]]}, "run_times": ["melt and quench of 2 cells with the learned potential PET-MAD, 64 runs (169 atoms): 2,249 to 5,240 s each on 4 vCPUs (AMD EPYC, Intel Xeon).", "r²SCAN relaxation, 126 runs (169 atoms): 118 to 813 s each on 16 vCPUs (AMD EPYC, Intel Xeon).", "HSE06 single point, 3 runs (169 atoms): 500 to 731 s each on 16 vCPUs (AMD EPYC)."]}